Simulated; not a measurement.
{"formula": "Al2SnBr8", "space_group": "C2/m", "property": "effective masses", "method": {"name": "r²SCAN+rVV10 without spin–orbit coupling or phonons, as the bare bands' conductivity masses, averaged over each edge's carriers at 300 K", "program": "The DFT code and BoltzTraP2 26.3.1", "known_error": "In our tests against HSE06 with spin–orbit coupling, r²SCAN's mean masses were 8% off for the electrons of 12 semiconductors and 13% off for the holes of nine, which were mostly too light."}, "notes": ["A carrier's mass is the harmonic mean over directions.", "The distance to the next band is the least at one k-point, among the states within 0.1 eV of the edge.", "Spin–orbit coupling on its heavy atoms can change the masses markedly.", "Coordinates of k are in the reciprocal axes of the conventional cell.", "The remaining notes are on the crystal's structure and ground state.", "The crystal lies 18 meV per atom above another structure of this formula, one built by analogy with a form of CdAl₂Br₈, in space group Pc.", "The gap of a halide in r²SCAN+rVV10 is typically 25 to 35% too narrow, by our tests."], "structure": {"cell": {"a": 13.936, "b": 8.057, "c": 6.627, "beta": 96.81}, "sites": [["Al", "4i", 0.1855, 0, 0.6359], ["Sn", "2a", 0, 0, 0], ["Br", "4i", 0.1828, 0, 0.2837], ["Br", "4i", 0.3426, 0, 0.7714], ["Br", "8j", 0.0993, 0.2287, 0.7358]], "relaxed_in": "r²SCAN+rVV10", "starting_structure": "a calculated one, made by putting other elements into a structure from the Materials Project or the Crystallography Open Database and relaxing it with the learned potential PET-OMat"}, "values": {"electron_mass_mₑ": 1.4, "electron_masses_by_direction_mₑ": {"at 3° from a": 0.97, "at 3° from the normal to the ab plane": 1.4, "along b": 2.7}, "electron_density_of_states_mass_mₑ": 1.4, "effective_density_of_conduction_states_at_300_K_per_cm3": 4.3e+19, "conduction_bottom_at": "zone-boundary point k = (0, 0, 0.5)", "distance_to_the_next_conduction_band_eV": 0.31, "hole_mass_mₑ": 2.8, "hole_masses_by_direction_mₑ": {"at 2° from the normal to the bc plane": 1.3, "along b": 5.4, "at 2° from c": 12}, "hole_density_of_states_mass_mₑ": 5.5, "effective_density_of_valence_states_at_300_K_per_cm3": 3.3e+20, "valence_top_at": "near k = (0.82, 0.02, −0.22)", "distance_to_the_next_valence_band_eV": 0.54}, "ground_state": {"method": "r²SCAN+rVV10", "program": "dft", "energy_above_hull_meV_per_atom": 18, "magnetic_order": "none"}, "run_times": {"this_property": ["r²SCAN+rVV10 single point with band energies, 5 runs (11 atoms, 30 k-points): from 4 s (bands at 48 k-points) to 12 s (bands at 320 k-points) on 16 vCPUs (AMD EPYC), summing to 45 s.", "r²SCAN+rVV10 single point with band energies (11 atoms, 30 k-points, bands at 1 k-point): 7 s on 4 vCPUs (Intel Xeon).", "BoltzTraP2, band interpolation and Boltzmann transport (11 atoms, 3 bands, 564 irreducible k-points): 5 s on 4 vCPUs (AMD EPYC).", "Together these used 13 vCPU-minutes."]}}